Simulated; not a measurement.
{"formula": "C8H14CoO12", "space_group": "P-1", "property": "electric field gradients and quadrupole couplings", "method": {"name": "r²SCAN+U+rVV10 (U = 2.3 eV on Co)", "program": "dft", "known_error": "In our tests on 74 crystals, none a known magnet or with a U, 83 quadrupole couplings lay typically 10% from the measured ones, but small ones can be far off, and in four salts with nearly degenerate d orbitals Fe's Mössbauer splittings were mostly 1.6 to 3 times too large."}, "notes": ["The gradients are for atoms at rest. Vzz is the tensor's principal value of largest size. A coupling is the size of eQVzz/h, for the isotope's tabulated quadrupole moment Q (Stone, IAEA, INDC(NDS)-0833, 2021). A site's number counts its element's sites in the structure's order.", "The gradients are those of the magnetic state, whose order, uneven filling of the orbitals or slight distortion can give a site a gradient or an asymmetry that the structure's symmetry forbids. Where it makes a site's atoms differ, the largest is given. An NQR line leaves out the hyperfine field of that order, which would split it.", "Our tests had no ²H. Where water or a CH₃, NH₃ or NH₄ group turns, a measured coupling is an average, and can be far smaller.", "The remaining notes are on the crystal's structure and ground state.", "In our tests on oxides, the gap in r²SCAN with a U missed measured ones by 0.5 eV on average, and was about as often too wide as too narrow.", "r²SCAN+U+rVV10 can choose the wrong magnetic order, or give one to a crystal that really has none."], "caution": "Some of these results are doubtful; see the notes after them.", "structure": {"cell": {"a": 5.053, "b": 7.164, "c": 9.045, "alpha": 107.29, "beta": 106.59, "gamma": 90.17}, "sites": [["Co", "1a", 0, 0, 0], ["H", "2i", 0.2069, 0.7484, 0.2969], ["H", "2i", 0.2127, 0.3475, 0.013], ["H", "2i", 0.2887, 0.3867, 0.5394], ["H", "2i", 0.3382, 0.7353, 0.0303], ["H", "2i", 0.3216, 0.3247, 0.1881], ["H", "2i", 0.3542, 0.9151, 0.5763], ["H", "2i", 0.5182, 0.9321, 0.1379], ["C", "2i", 0.0223, 0.8256, 0.654], ["C", "2i", 0.0774, 0.7252, 0.3683], ["C", "2i", 0.1596, 0.8221, 0.528], ["C", "2i", 0.1696, 0.4151, 0.7328], ["O", "2i", 0.1429, 0.9391, 0.7947], ["O", "2i", 0.2018, 0.486, 0.8799], ["O", "2i", 0.2031, 0.2786, 0.3808], ["O", "2i", 0.2536, 0.2526, 0.0732], ["O", "2i", 0.3369, 0.86, 0.1123], ["O", "2i", 0.3456, 0.465, 0.6671]], "relaxed_in": "r²SCAN+U+rVV10 (U = 2.3 eV on Co)", "starting_structure": "a measured one from the Crystallography Open Database"}, "values": {"sites": {"Co": {"Vzz_1e21_V_per_m2": 9.79, "asymmetry": 0.61, "Vzz_axis": "at 53° to its shortest bond (to O)", "isotope": "59Co", "quadrupole_coupling_size_MHz": 99.4, "highest_NQR_line_MHz": 20.5}, "H1": {"Vzz_1e21_V_per_m2": 2.67, "asymmetry": 0.08, "isotope": "2H", "quadrupole_coupling_size_MHz": 0.185, "highest_NQR_line_MHz": 0.142}, "H2": {"Vzz_1e21_V_per_m2": 3.47, "asymmetry": 0.14, "isotope": "2H", "quadrupole_coupling_size_MHz": 0.24, "highest_NQR_line_MHz": 0.188}, "H3": {"Vzz_1e21_V_per_m2": 1.02, "asymmetry": 0.41, "isotope": "2H", "quadrupole_coupling_size_MHz": 0.071, "highest_NQR_line_MHz": 0.06}, "H4": {"Vzz_1e21_V_per_m2": 3.57, "asymmetry": 0.1, "isotope": "2H", "quadrupole_coupling_size_MHz": 0.247, "highest_NQR_line_MHz": 0.191}, "H5": {"Vzz_1e21_V_per_m2": 3.91, "asymmetry": 0.12, "isotope": "2H", "quadrupole_coupling_size_MHz": 0.27, "highest_NQR_line_MHz": 0.211}, "H6": {"Vzz_1e21_V_per_m2": 2.8, "asymmetry": 0.07, "isotope": "2H", "quadrupole_coupling_size_MHz": 0.193, "highest_NQR_line_MHz": 0.148}, "H7": {"Vzz_1e21_V_per_m2": 3.36, "asymmetry": 0.11, "isotope": "2H", "quadrupole_coupling_size_MHz": 0.232, "highest_NQR_line_MHz": 0.181}, "C1": {"Vzz_1e21_V_per_m2": 3.57, "asymmetry": 0.34}, "C2": {"Vzz_1e21_V_per_m2": 3.24, "asymmetry": 0.59}, "C3": {"Vzz_1e21_V_per_m2": 3.26, "asymmetry": 0.47}, "C4": {"Vzz_1e21_V_per_m2": 3.59, "asymmetry": 0.62}, "O1": {"Vzz_1e21_V_per_m2": -11.6, "asymmetry": 0.71, "isotope": "17O", "quadrupole_coupling_size_MHz": 7.18, "highest_NQR_line_MHz": 1.99}, "O2": {"Vzz_1e21_V_per_m2": -14.9, "asymmetry": 0.24, "isotope": "17O", "quadrupole_coupling_size_MHz": 9.22, "highest_NQR_line_MHz": 2.74}, "O3": {"Vzz_1e21_V_per_m2": -10.7, "asymmetry": 0.85, "isotope": "17O", "quadrupole_coupling_size_MHz": 6.62, "highest_NQR_line_MHz": 1.79}, "O4": {"Vzz_1e21_V_per_m2": -14.3, "asymmetry": 0.67, "isotope": "17O", "quadrupole_coupling_size_MHz": 8.86, "highest_NQR_line_MHz": 2.47}, "O5": {"Vzz_1e21_V_per_m2": -12.5, "asymmetry": 0.85, "isotope": "17O", "quadrupole_coupling_size_MHz": 7.71, "highest_NQR_line_MHz": 2.09}, "O6": {"Vzz_1e21_V_per_m2": 11.3, "asymmetry": 0.17, "isotope": "17O", "quadrupole_coupling_size_MHz": 6.97, "highest_NQR_line_MHz": 2.08}}}, "ground_state": {"method": "r²SCAN+U+rVV10", "program": "dft", "energy_above_hull_meV_per_atom": 120, "magnetic_order": "ferromagnetic", "kind_of_order_is_decided_in_this_method": false}, "notes_on_the_results": {"notes": ["By Löwdin's projections, Co's d orbitals hold 7.21 electrons, and dxy + dx²−y² − (dxz + dyz)/2 − dz² is +0.38, with z along the axis of Vzz. These counts move charge from anions to cations, so they compare only between sites with like neighbours, and to about 0.03 electron. A positive imbalance makes Vzz more positive, but uneven p orbitals, which aren't counted, often outweigh it.", "Where the asymmetry is near 1, Vzz's sign and axis say little.", "The remaining notes are on the crystal's structure and ground state.", "Its volume ends 7% smaller than in the measured structure from which it began. The calculation leaves out thermal and zero-point expansion.", "The magnetic order is undecided, since the lowest states are too close to rank with confidence.", "The electrons with a U may settle in several states, and this is the lowest that a search found in this cell."]}, "run_times": {"this_property": ["r²SCAN+U+rVV10 single point with electric field gradients (35 atoms, 160 k-points, spin-polarised): 57 s on 16 vCPUs (AMD EPYC).", "r²SCAN+U+rVV10 single point (35 atoms, 160 k-points, spin-polarised): 61 s on 16 vCPUs (AMD EPYC).", "Together these used 31 vCPU-minutes."]}}